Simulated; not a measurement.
{"film": "phosphosilicate glass with one P to eight Si", "guest": "Ba", "charge": "+2", "method": "Plane-wave PAW DFT in our DFT code, at Γ, in fixed periodic cells with one added atom of the guest. Many starts were proposed by a learned potential, and r²SCAN found every structure here, with a cutoff of 330 eV, coarse grids and a held total spin. Energies are single points at those structures, with a free spin and the program's search for lower electronic states, in r²SCAN, r²SCAN+rVV10 and PBEsol at 570 eV, and in HSE06 and DD-PBE0 at 510 eV. (The cutoffs are smooth, and the program's warnings quote their upper ends, 10% higher.) Another method may prefer another site, spin or path than r²SCAN's. DD-PBE0 is PBE0 with 1/ε∞ of exact exchange, here 0.46. A full shell with a wide gap was tested for a magnetic state only in r²SCAN. There is no spin–orbit coupling, and no thermal or zero-point term. A cell's highest filled and lowest empty Kohn–Sham levels are given where they lie at the guest, shifted for its images, which can put them outside the gap.", "cells": "The film is modelled by 5 periodic cells, with no surface, which were chosen from 12 for a low energy and a wide gap. Each was built from chosen groups, with no dangling bond, by Wooten, Winer and Weaire's bond switching on our own rough springs, at a chosen 2.2 g/cm³, so its chemistry is assumed, and a deposited film has more defects. The learned potential PET-MAD-S 1.6 then relaxed each, with or without a brief anneal, and kept whichever of 50 or more local disturbances lowered it, and r²SCAN+rVV10 relaxed it to zero stress. This record uses 3 of them.", "check_against_measurements": "This film and charge haven't been checked. In the method's main check, which it missed, singly charged ions' barriers in SiO₂ and As₂Se₃ were about a quarter too low. Six looser comparisons were from 56% too low to 31% too high, and four disputed or doubtful measurements were missed by factors of 2 to 9.", "known_errors": "Cells' barriers scatter by a median 21% of their mean. A missed chain leaves a barrier too high, and a missed site too low. Searched twice as hard from another seed, 11 barriers under 2.8 eV moved by a mean of 7% (37% at worst). Higher ones are usually too high: 11 moved by a mean of 12% (39% at worst), mostly downwards. The RPA, at r²SCAN's structures, differed from 113 full shells' barriers by a mean of 4%, and VASP's r²SCAN from 14 barriers by 1%. In cells four times as large, 9 barriers at charge +1 moved by a mean of 1.4%, and 3 other saddles weren't found again. Real films have rarer and deeper traps, and other defects, than a few small cells do.", "film_alone": {"atoms_in_a_cell": {"Si": 32, "P": 4, "O": 74}, "density_g_per_cm3": 2.31, "r²SCAN_permittivity_at_Γ_as_a_median_of_three_cells": {"static": 4.0, "optical": 2.19}, "gap_at_Γ_eV": {"r²SCAN": 6.0, "r²SCAN+rVV10": 5.88, "PBEsol": 5.3, "HSE06": 7.1, "DD-PBE0": 10.04}}, "definitions": "A cell's barrier is the highest top on the lowest chain of hops found that takes the guest from its lowest site to a site at least 10 Å away, and counts from the lowest site. The search, in r²SCAN, pulled the guest from the low sites in many directions, ran elastic bands between some of them, converged the saddles that mattered, and relaxed to both sides of each. The other methods were run only at the first site and r²SCAN's one or two highest tops, so they can miss their own highest. It's that atom's own barrier, with no field and no other defect. The charge is the whole cell's, and the barrier has no correction for its images. The film's strain energy is that of its atoms as they stand, with the guest taken away, over the untouched film. Its lasting change compares the last site with the first, each emptied and relaxed. Two of the film's atoms count as bonded up to 0.33 Å over their covalent radii's sum, unless both are Si, Ge, B or P and they share two or more N, O or C neighbours. A bond is listed as broken or made only if their distance also changes by over 0.5 Å, and a metal's contacts with metals, Si or Ge aren't listed.", "this_charge's_mean_energy_over_the_stablest_at_mid-gap_eV": {"r²SCAN": 0.0, "HSE06": 0.0}, "mean_barrier_eV": {"r²SCAN": 1.8, "r²SCAN+rVV10": 1.81, "PBEsol": 1.63, "HSE06": 1.79, "DD-PBE0": 1.86}, "methods_spread_percent_of_r²SCAN's": 13, "methods_agree_on_the_cells'_order": true, "rates": {"about": "log₁₀ of the rate a second of such a move, from each method's mean barrier, with an assumed prefactor of 10¹³ a second, no field, and the film and the charge unchanged. An error of 0.2 eV is 1.5 powers of ten at 400 °C.", "100 °C": {"r²SCAN": -11.3, "r²SCAN+rVV10": -11.4, "PBEsol": -9.0, "HSE06": -11.2, "DD-PBE0": -12.1, "r²SCAN's_slowest_and_fastest_cells": [-12.8, -8.9]}, "400 °C": {"r²SCAN": -0.5, "r²SCAN+rVV10": -0.6, "PBEsol": 0.8, "HSE06": -0.4, "DD-PBE0": -0.9, "r²SCAN's_slowest_and_fastest_cells": [-1.3, 0.9]}}, "by_cell": {"cell 1": {"search": "130 pulls and 3 bands met 16 sites and 5 converged saddles, in 2,819 force calls, until nothing was left to try.", "barrier_eV": {"r²SCAN": 1.62, "r²SCAN+rVV10": 1.64, "PBEsol": 1.51, "HSE06": 1.59, "DD-PBE0": 1.61}, "r²SCAN": {"lowest_site": {"film's_bonds_changed": "none", "neighbours_Å": "O 2.46, O 2.79, O 2.83, O 2.89, O 2.90, O 2.94, O 3.18, O 3.23, O 3.26", "guest's_Bader_charge_e": 1.72, "cell's_moment_μB": 0, "film's_strain_energy_eV": 1.13, "atoms_within_3.6_Å_of_the_guest_xyz": "O 0.96 2.13 -0.75; O -0.96 -2.47 0.88; O 2.50 -1.28 0.32; O -1.34 -2.03 -1.57; O 2.03 0.55 2.00; O -1.94 -0.52 2.15; O -0.62 -0.04 -3.12; O -1.93 1.95 1.70; O -3.24 0.38 0.00; Si -2.92 0.65 1.59; Si -1.41 -2.07 2.40; Si -1.45 -3.24 -0.45"}, "highest_top": {"distance_from_the_lowest_site_Å": 7.0, "film's_bonds_changed_since_then": "none", "neighbours_Å": "O 2.68, O 2.71, O 2.72, O 2.77, O 2.82, O 2.83, O 3.20, O 3.22", "guest's_Bader_charge_e": 1.72, "cell's_moment_μB": 0, "film's_strain_energy_eV": 1.35, "atoms_within_3.6_Å_of_the_guest_xyz": "O -0.56 -1.72 1.98; O 1.71 1.37 1.61; O -2.06 0.04 -1.77; O 1.92 1.80 -0.89; O -2.29 -1.64 0.13; O -0.16 1.59 -2.33; Si -1.38 -2.71 0.95; Si 1.79 2.59 0.54; O -0.21 -3.19 -0.09; O 0.28 3.17 0.53; Si -1.75 1.42 -2.58; Si -2.92 -1.29 -1.35; Si 1.26 2.38 -2.28; O 1.20 -0.43 3.33"}, "hops": [{"top_eV": 1.48, "neighbours_at_the_top_Å": "O 2.52, O 2.57, O 2.77, O 2.80, O 2.90, O 3.39", "next_site_eV": 0.77, "neighbours_there_Å": "O 2.68, O 2.71, O 2.87, O 2.89, O 2.90, O 3.06", "guest_moves_Å": 4.1, "film's_largest_move_Å": 1.0}, {"top_eV": 1.62, "neighbours_at_the_top_Å": "O 2.68, O 2.71, O 2.72, O 2.77, O 2.82, O 2.83, O 3.20, O 3.22", "next_site_eV": 0.06, "neighbours_there_Å": "O 2.46, O 2.83, O 2.85, O 2.89, O 2.92, O 2.96, O 3.00, O 3.10, O 3.12", "guest_moves_Å": 5.1, "film's_largest_move_Å": 0.9, "lesser_sites_passed": 1}, {"top_eV": 1.21, "neighbours_at_the_top_Å": "O 2.41, O 2.73, O 2.90, O 2.90, O 2.97, O 3.12, O 3.13, O 3.22, O 3.30", "next_site_eV": 0.56, "neighbours_there_Å": "O 2.66, O 2.66, O 2.71, O 2.93, O 2.99, O 3.02, O 3.07, O 3.20, O 3.24, O 3.25", "guest_moves_Å": 4.2, "film's_largest_move_Å": 0.5}], "film's_bonds_changed_at_the_end": "none", "lasting_change_in_the_film_eV": 0.0}}, "cell 2": {"search": "50 pulls and 3 bands met 15 sites and 7 converged saddles, in 1,657 force calls, until nothing was left to try.", "barrier_eV": {"r²SCAN": 1.85, "r²SCAN+rVV10": 1.9, "PBEsol": 1.66, "HSE06": 1.83, "DD-PBE0": 1.94}, "r²SCAN": {"lowest_site": {"film's_bonds_changed": "none", "neighbours_Å": "O 2.61, O 2.72, O 2.82, O 2.87, O 2.89, O 2.99, O 3.04, O 3.30, O 3.30, O 3.33, O 3.37", "guest's_Bader_charge_e": 1.73, "cell's_moment_μB": 0, "film's_strain_energy_eV": 1.11, "atoms_within_3.6_Å_of_the_guest_xyz": "O 1.15 -2.32 -0.34; O -0.10 -0.66 -2.63; O -2.29 -1.37 0.91; O 2.31 1.53 -0.76; O 0.80 0.20 2.77; O -1.24 2.72 -0.07; O -0.27 -2.02 2.26; O -2.99 1.13 0.81; O 0.20 2.59 2.04; O -2.43 0.34 -2.25; O 3.26 -0.21 0.82; Si 0.97 -1.40 3.07; Si -1.63 -2.65 1.72"}, "highest_top": {"distance_from_the_lowest_site_Å": 2.1, "film's_bonds_changed_since_then": "none", "neighbours_Å": "O 2.50, O 2.59, O 2.66, O 2.75, O 2.92, O 3.09, O 3.17", "guest's_Bader_charge_e": 1.71, "cell's_moment_μB": 0, "film's_strain_energy_eV": 1.81, "atoms_within_3.6_Å_of_the_guest_xyz": "O -1.40 -0.15 2.06; O 2.42 -0.76 0.55; O 1.31 1.09 -2.05; O -1.07 1.94 -1.63; O 0.08 -2.37 1.69; O -0.71 -0.21 -3.00; Si -0.13 1.30 -2.81; Si -0.45 -1.29 2.81; O 2.16 -1.46 -1.81; O 0.86 -0.50 3.16; P 2.69 -1.89 -0.38; O -1.87 2.43 1.62; Si 2.44 0.01 -2.54"}, "hops": [{"top_eV": 1.85, "neighbours_at_the_top_Å": "O 2.50, O 2.59, O 2.66, O 2.75, O 2.92, O 3.09, O 3.17", "next_site_eV": 0.04, "neighbours_there_Å": "O 2.56, O 2.84, O 2.85, O 2.87, O 3.19, O 3.22, O 3.40", "guest_moves_Å": 5.3, "film's_largest_move_Å": 0.3}, {"top_eV": 1.84, "neighbours_at_the_top_Å": "O 2.58, O 2.67, O 2.87, O 2.89, O 2.92, O 2.93, O 2.97, O 3.16, O 3.22", "next_site_eV": 0.56, "neighbours_there_Å": "O 2.69, O 2.74, O 2.78, O 3.01, O 3.14, O 3.17", "guest_moves_Å": 6.8, "film's_largest_move_Å": 0.6, "lesser_sites_passed": 1}], "film's_bonds_changed_at_the_end": "none", "lasting_change_in_the_film_eV": 0.0}}, "cell 3": {"search": "152 pulls and 10 bands met 20 sites and 10 converged saddles, in 4,439 force calls, until nothing was left to try.", "barrier_eV": {"r²SCAN": 1.91, "r²SCAN+rVV10": 1.88, "PBEsol": 1.73, "HSE06": 1.96, "DD-PBE0": 2.03}, "r²SCAN": {"lowest_site": {"film's_bonds_changed": "none", "neighbours_Å": "O 2.58, O 2.68, O 2.83, O 2.88, O 2.97, O 3.02, O 3.05", "guest's_Bader_charge_e": 1.74, "cell's_moment_μB": 0, "film's_strain_energy_eV": 1.26, "atoms_within_3.6_Å_of_the_guest_xyz": "O -0.28 0.55 2.50; O 1.00 -0.61 -2.41; O -1.39 2.17 -1.17; O 0.02 -2.84 0.47; O 2.31 1.42 1.19; O -2.22 -1.79 1.00; O 0.76 2.95 -0.19; Si 1.63 2.90 1.18; P 0.39 -1.79 -3.05; O 2.32 -0.80 2.60"}, "highest_top": {"distance_from_the_lowest_site_Å": 6.2, "film's_bonds_changed_since_then": "none", "neighbours_Å": "O 2.40, O 2.62, O 2.85, O 2.93, O 2.94, O 3.05, O 3.23", "guest's_Bader_charge_e": 1.71, "cell's_moment_μB": 0, "film's_strain_energy_eV": 1.89, "atoms_within_3.6_Å_of_the_guest_xyz": "O 1.37 -1.88 0.60; O 1.13 2.08 -1.12; O -2.71 0.05 -0.88; O -1.79 -2.28 -0.40; O -1.30 1.95 -1.78; O -0.72 2.91 0.54; Si -0.27 2.93 -1.02; O 0.17 -1.65 2.77; O -2.75 -0.81 1.48; P 0.83 -2.65 1.75; Si -3.04 -1.29 -0.02; O 3.20 1.28 0.17; Si -2.86 1.54 -1.50"}, "hops": [{"top_eV": 1.53, "neighbours_at_the_top_Å": "O 2.58, O 2.72, O 2.86, O 2.94, O 2.96, O 3.12, O 3.15, O 3.29, O 3.30, O 3.37", "next_site_eV": 0.95, "neighbours_there_Å": "O 2.57, O 2.76, O 2.83, O 2.85, O 2.86, O 2.92, O 2.98, O 3.04, O 3.13", "guest_moves_Å": 4.1, "film's_largest_move_Å": 1.3}, {"top_eV": 1.91, "neighbours_at_the_top_Å": "O 2.40, O 2.62, O 2.85, O 2.93, O 2.94, O 3.05, O 3.23", "next_site_eV": 0.36, "neighbours_there_Å": "O 2.45, O 2.69, O 2.75, O 2.77, O 2.89, O 2.91, O 2.98, O 3.17, O 3.26", "guest_moves_Å": 4.0, "film's_largest_move_Å": 0.3}, {"top_eV": 1.03, "neighbours_at_the_top_Å": "O 2.37, O 2.63, O 2.72, O 2.82, O 3.01, O 3.15, O 3.28", "next_site_eV": 0.55, "neighbours_there_Å": "O 2.49, O 2.70, O 2.79, O 2.87, O 2.97, O 3.06, O 3.12, O 3.15, O 3.25", "guest_moves_Å": 2.3, "film's_largest_move_Å": 1.2}, {"top_eV": 1.86, "neighbours_at_the_top_Å": "O 2.54, O 2.62, O 2.74, O 2.94, O 3.06, O 3.07, O 3.12", "next_site_eV": 1.09, "neighbours_there_Å": "O 2.83, O 2.85, O 2.94, O 3.00, O 3.11, O 3.17, O 3.23, O 3.28", "guest_moves_Å": 4.0, "film's_largest_move_Å": 1.0}], "film's_bonds_changed_at_the_end": "none", "lasting_change_in_the_film_eV": 0.0}}}, "run_times": ["further relaxations at one charge, in r²SCAN at the searches' cutoff, in our DFT code, 3 runs (111 atoms): 49 to 53 s each on one H100.", "a stretch of the search for hops, in r²SCAN at the searches' cutoff, in our DFT code, 3 runs (111 atoms): 207 to 474 s each on one H100.", "single points in r²SCAN, with the search for lower states, in our DFT code, 7 runs (110 to 111 atoms): 142 to 427 s each on 8 vCPUs (AMD EPYC 9755).", "single points in r²SCAN, then r²SCAN+rVV10, then PBEsol, with the search for lower states, in our DFT code, 9 runs (111 atoms): 83 to 137 s each on 8 vCPUs (AMD EPYC 9755).", "single points in HSE06, then DD-PBE0, with the search for lower states, in our DFT code, 9 runs (111 atoms): 15 to 27 s each on one H100.", "relaxations of the film with the guest taken out, in r²SCAN at the searches' cutoff, in our DFT code, 3 runs (110 atoms): 212 to 276 s each on 4 vCPUs (AMD EPYC 9755)."]}